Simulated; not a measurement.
{"film": "amorphous InGaZnO₄ of low density (4.75 g/cm³)", "defect": "two added H, from a split H₂", "method": "Plane-wave PAW DFT in VASP 6.6.1, with the potentials In_d, Ga_d_GW, Zn, O and H, at 450 eV, in a periodic amorphous cell of about 72 metal atoms, made self-consistent at the one k-point (¼, ¼, ¼). Each run begins with a rough one in PBEsol, which in a charged cell gives a BRMIX warning, as it starts from neutral atoms. Every run is a single point at a structure that r²SCAN relaxed in our DFT code, in a cell that a learned potential had quenched. A defect's structure is a minimum from a search about one site. It needn't be the lowest there, nor its charge the stable one. The cell has one defect for about 100 O, and a uniform background cancels any charge. Its O are matched to the perfect film's by the least movement, which also names any vacant site, and a distance from the defect is from the nearest of that site and its H. r²SCAN and LAK are meta-GGAs, and HSE06 is a screened hybrid. A quadrupole coupling, as NMR sees it, is C_Q = eQV_zz/h, where V_zz is the largest principal value in size of the electric field gradient at the nucleus, with the atoms at rest and no spin. η is that tensor's asymmetry, from 0 to 1, and near 1 the sign of C_Q means little. Q is 2.85783 for ²H, −25.58 for ¹⁷O, 772 for ¹¹⁵In, 107 for ⁷¹Ga and 122 for ⁶⁷Zn, in mb (Pyykkö, Mol. Phys. 116, 1328, 2018), the last good to 8%. The cores are frozen, so their polarisation is left out. The atoms described are any H, any hydroxyl's O, the nearest metal to any H on metal and, where electrons are trapped, the nearby metal or pair of metals whose spheres gain most s electrons in r²SCAN. Beside an H, those must also match the metals that hold the electrons in our DFT code. If that leaves no O or no metal, the most changed one is added, which is that within 4 Å whose 1s level the defect moves most, up or down. In, Ga and Zn count as bonded to O within 2.65, 2.35 and 2.5 Å, and to H within 2.45, 2.2 and 2.25, and H to O within 1.3.", "film's_making": "The film is modelled by 8 cubic, periodic and stoichiometric cells of 168 atoms, with no surface and no hydrogen of their own. A learned potential cooled each from a melt, at 10 K/ps from 1,900 to 700 K, in a swollen box that it then released, which left it less dense, with wider voids. r²SCAN relaxed the cells to zero pressure, though a cube keeps a shear stress of about 1 GPa, and aged them: it put a vacancy (neutral, and +2) or a proton at each O, or a hydride beside each metal atom, relaxed, undid that and relaxed again, and kept any form that was over 0.04 eV lower with no O–O or metal–metal bond. A wider search can still find lower ones. A sputtered or ALD film isn't made so, and its structure may differ.", "known_errors": "Against PySCF's r²SCAN with all electrons in 11 small molecules, the gradients at In, Ga and Zn were on average 10 to 12% too small with the usual potentials, and 2 to 4% with semicore ones, which free the next s and p shells. With either they were about 4% too small at O, and 3% too large at H. In four cells of amorphous InGaZnO₄, semicore potentials raised In's by 10%, Ga's by 9% and Zn's by 4%. No value here is corrected for that. In five defects' cells with the usual potentials, a cutoff of 600 eV or four k-points moved an element's in r²SCAN by under 1% on average. No larger cell was tried, and no second code has repeated a film.", "lab_check": "Against seven measured couplings of Zn, Ga and O in crystalline oxides and hydroxides, r²SCAN's median miss was 20%, which misses our bar of 15%, LAK's 20% and HSE06's 18%. r²SCAN's were 20 to 26% too small at three Ga, 43% at the one Zn, and up to 17% too large at three O. With semicore potentials, which we tried afterwards, its median miss was 18%. We found none at In or H, or in a film.", "series": "Quadrupole couplings: split H₂ molecules in amorphous InGaZnO₄ of low density (4.75 g/cm³)", "cell": {"name": "cell 8, site 75", "atoms_with_no_defect": "In24 Ga24 Zn24 O96", "side_Å": 13.98, "film's_density_g/cm³": 4.75}, "charge": "0", "hydrogen_is": "one H on metal and a hydroxyl", "atoms_within_4_Å_of_the_defect_or_described_below,_by_their_numbers_in_this_cell,_xyz_in_Å": "H 168: 0.00 0.00 0.00; H 169: -0.26 -1.04 1.10; O 136: 0.05 0.69 -0.71; Zn 60: -1.37 -2.12 0.78; Ga 43: -1.69 1.31 -1.22; Zn 64: 0.98 0.10 -2.30; O 98: -3.24 -1.52 1.45; O 94: -1.15 -4.01 1.10; O 158: -2.31 -2.11 -0.99; Ga 34: -1.48 -1.51 -2.45; O 155: -3.13 0.94 -0.21; O 90: 0.29 -1.52 -2.91; O 122: -1.95 0.32 -2.76; O 87: -1.26 3.06 -1.42; In 7: -3.54 0.52 1.84", "nuclei": [{"nucleus": "²H of atom 168", "is": "a hydroxyl's H", "neighbours_(and_how_many_O_each_metal_has)": "nearest O at 0.994 and 3.28 Å; its O has Ga at 1.91 Å (4 O), Zn at 1.93 Å (3 O); H at 1.54 Å", "C_Q_MHz": {"r²SCAN": 0.219, "LAK": 0.216, "HSE06": 0.22}, "η": {"r²SCAN": 0.07, "LAK": 0.07, "HSE06": 0.07}}, {"nucleus": "²H of atom 169", "is": "an H on metal", "neighbours_(and_how_many_O_each_metal_has)": "Zn at 1.58 Å (3 O); nearest O at 2.53 and 3.04 Å; H at 1.54 Å", "C_Q_MHz": {"r²SCAN": 0.062, "LAK": 0.064, "HSE06": 0.063}, "η": {"r²SCAN": 0.22, "LAK": 0.21, "HSE06": 0.23}}, {"nucleus": "¹⁷O of atom 136", "is": "a hydroxyl's O", "neighbours_(and_how_many_O_each_metal_has)": "Ga at 1.91 Å (4 O), Zn at 1.93 Å (3 O); H at 0.994 Å", "from_the_defect_Å": 0.99, "in_the_perfect_film": "Zn at 1.83 Å (3 O), Ga at 1.85 Å (4 O), Ga at 2.15 Å (5 O)", "moved_from_there_Å": 0.75, "in_the_perfect_film_in_r²SCAN": {"C_Q_MHz": -3.44, "η": 0.93}, "C_Q_MHz": {"r²SCAN": 6.02, "LAK": 5.89, "HSE06": 6.08}, "η": {"r²SCAN": 0.71, "LAK": 0.77, "HSE06": 0.71}}, {"nucleus": "⁶⁷Zn of atom 60", "is": "the nearest metal to an H on metal", "neighbours": "O at 1.93, 2.01 and 2.08 Å; H at 1.58 Å; nearest metal Zn at 3.07 Å", "from_the_defect_Å": 1.58, "in_the_perfect_film": "O at 1.87, 1.88 and 1.89 Å; nearest metal Zn at 2.84 Å", "moved_from_there_Å": 0.64, "in_the_perfect_film_in_r²SCAN": {"C_Q_MHz": 54.2, "η": 0.14}, "C_Q_MHz": {"r²SCAN": 24.5, "LAK": 24.5, "HSE06": 25.3}, "η": {"r²SCAN": 0.9, "LAK": 0.86, "HSE06": 0.94}}], "other_atoms_within_4_Å": {"columns": "the atom (and its neighbours), its distance from the defect in Å, C_Q in MHz in the perfect film in r²SCAN, the same here in r²SCAN, LAK and HSE06, and η here in r²SCAN", "rows": ["Ga 43 (4 O) 2.46 19.1 19.7 19.7 20.4 0.47", "Zn 64 (3 O) 2.50 -46.8 54.8 55.4 55.2 0.16", "O 98 (In2Zn2, was In2Zn) 3.04 4.43 -2.34 -2.10 -2.54 0.94", "O 94 (GaZn2) 3.09 5.00 4.70 4.33 4.85 0.77", "O 158 (GaZn2) 3.12 4.67 3.81 3.54 3.92 0.78", "Ga 34 (4 O, was 5 O) 3.23 -24.0 -27.4 -27.5 -28.8 0.42", "O 155 (In2GaZn) 3.28 -3.38 -3.69 -3.40 -3.89 0.55", "O 90 (GaZn2, was InGaZn2) 3.29 -4.11 3.59 3.38 3.66 0.54", "O 122 (Ga2Zn, was Ga2Zn2) 3.39 3.51 4.25 4.00 4.43 0.67", "O 87 (InGa2) 3.60 5.84 5.64 5.19 5.87 0.55", "In 7 (5 O) 3.71 239 209 205 221 0.59"]}, "run_times": ["r²SCAN ground state, with core levels and field gradients, in VASP, 2 runs (168 to 170 atoms): 522 to 868 s each on 16 vCPUs (AMD EPYC).", "LAK ground state, with core levels and field gradients, in VASP (170 atoms): 1,194 s on 16 vCPUs (Intel Xeon).", "HSE06 ground state, with core levels and field gradients, in VASP (170 atoms): 2,330 s on 16 vCPUs (Intel Xeon)."]}